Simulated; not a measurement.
{"formula": "CdCr2(P2O7)2", "space_group": "P-1", "property": "refractive index and optical absorption", "method": {"name": "r²SCAN+U by independent particles, moved to HSE06's gap, without excitons, local fields, phonons or spin–orbit coupling", "program": "dft", "known_error": "We have no test on magnets, and in our tests on 54 other crystals with direct gaps over 1.2 eV, it missed the refractive index measured below the gap by 3% on average."}, "notes": ["In a magnet one shift for all transitions is crude, and those within an ion's own shell, which colour many such crystals, are missing.", "The onsets share the error of HSE06's gap. In our tests on 44 magnetic insulators of 3d metals, HSE06 missed the measured gap, mostly an edge of absorption, by 0.7 eV on average, and was usually too wide.", "Coordinates of k are in the reciprocal axes of the conventional cell.", "The remaining notes are on the crystal's structure and ground state.", "In our tests on oxides, the gap in r²SCAN with a U missed measured ones by 0.5 eV on average, and was about as often too wide as too narrow.", "r²SCAN+U can choose the wrong magnetic order, or give one to a crystal that really has none."], "caution": "The crystal's structure or ground state is in some doubt; see the notes after the results.", "values": {"refractive_index_at_long_wavelengths": 1.74, "electronic_permittivity": 3.02, "refractive_index_at_589_nm": 1.76, "refractive_index_at_589_nm_by_polarisation": {"at 41° from a": 1.75, "at 35° from b": 1.76, "at 44° from c": 1.78}, "birefringence_at_long_wavelengths": 0.029, "birefringence_at_589_nm": 0.031, "abbe_number": 49, "onset_of_direct_absorption_at_1_per_μm_eV": 4.73, "onset_above_band_gap_eV": 0.44, "onset_of_direct_absorption_at_10_per_μm_eV": 6.19, "direct_absorption_at_589_nm_per_μm": 0, "efficiency_of_an_ideal_solar_cell_0.5_μm_thick_by_direct_absorption_percent": 0.0}, "structure": {"cell": {"a": 4.758, "b": 6.928, "c": 7.724, "alpha": 90.28, "beta": 91.39, "gamma": 107.28}, "sites": [["Cd", "1a", 0, 0, 0], ["Cr", "1b", 0, 0, 0.5], ["Cr", "1e", 0.5, 0.5, 0], ["P", "2i", 0.046, 0.6247, 0.755], ["P", "2i", 0.3854, 0.7796, 0.2915], ["O", "2i", 0.1056, 0.8026, 0.6391], ["O", "2i", 0.1031, 0.3316, 0.0781], ["O", "2i", 0.1827, 0.9167, 0.2825], ["O", "2i", 0.1869, 0.558, 0.3402], ["O", "2i", 0.3208, 0.5663, 0.7925], ["O", "2i", 0.3839, 0.1776, 0.5676], ["O", "2i", 0.5009, 0.7671, 0.1077]], "relaxed_in": "r²SCAN+U (U = 1 eV on Cr)", "starting_structure": "a guess, made by putting other elements into another crystal's structure, and relaxing or resizing it with learned potentials"}, "ground_state": {"method": "r²SCAN+U", "program": "dft", "energy_above_hull_meV_per_atom": 0, "magnetic_order": "ferromagnetic", "kind_of_order_is_decided_in_this_method": false}, "notes_on_the_results": {"notes": ["Every transition is moved up by 1.51 eV, which makes the least direct gap 4.48 eV, as in HSE06. The band gap in HSE06 is 4.28 eV, and without phonons nothing is absorbed between the two.", "The transition across r²SCAN+U's least direct gap, at the zone-boundary point k = (0.5, 0, −0.5), is forbidden or nearly so: its Kane energy 2|p|²/m is under 0.01 eV. The first transition at that point whose mean Kane energy is 1 eV or more lies 2.75 eV higher.", "Some polarisation reaches 1 per μm at 4.63 eV, and at 4.84 eV all of them do, a spread of 0.21 eV. The first polarisation lies at 24° from a and the last at 10° from b, 50° apart.", "Up to 11 eV, the mean ε₂, smoothed by 0.1 eV, has a peak of 2.6 at 7.6 eV.", "The remaining notes are on the crystal's structure and ground state.", "The magnetic order is undecided, since the lowest states are too close to rank with confidence.", "The gap depends on the order: in r²SCAN+U and on the same k-points, another state, with opposed spins and no net moment, has a gap that is 0.17 eV wider."]}, "run_times": {"this_property": ["HSE06 single point with band energies (21 atoms, 36 k-points, bands at 6 k-points, spin-polarised): 80 s on 16 vCPUs (Intel Xeon).", "r²SCAN+U single point with independent-particle optics (21 atoms, 192 k-points, 145 bands, k·p interpolation between the k-points, spin-polarised): 1.9 min on 16 vCPUs (Intel Xeon).", "r²SCAN+U single point with independent-particle optics (21 atoms, 192 k-points, 1 k-point for the optics, 42 empty bands, spin-polarised): 1.8 min on 16 vCPUs (Intel Xeon).", "Together these used 81 vCPU-minutes."]}}